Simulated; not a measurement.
{"molecule": "ReOF4", "what": "The cross section and rate for the ionisation of tetrafluorooxorhenium by electrons, with its polarisability, in the gas", "formula": "F4ORe", "about": "Each species is calculated as one molecule in vacuum, in its lowest form found. Molecules are chosen to fill series, and some have never been made.", "series": ["The ions of MOF4, in the gas", "The ions of ReOFₙ, in the gas"], "method": {"structure": "The lowest form found of the neutral, a doublet, from starts that the learned potential OrbMol-v2 proposed. It was relaxed in ωB97X-D3(BJ), in PySCF.", "cross_section": "The binary-encounter-Bethe (BEB) model of Kim and Rudd (Phys. Rev. A 50, 3954), a formula with no fitted constant, on the binding and kinetic energies of Hartree–Fock orbitals from PySCF 2.15.1. Those are in def2-TZVP. The level with the largest share (99%) of the orbital that ωB97X-D3(BJ)'s ion lacks is moved to ωB97M-V's vertical ionisation energy, as is any that lies above that, and the others keep Hartree–Fock's energies, which are often too deep. The rates depend strongly on those levels, so they're rougher than the peak. It's the total over all the ions that a collision gives, but leaves out excitation followed by autoionisation. Orbitals of like energies are listed together. Atoms beyond Ne have that basis uncontracted, and SBKJC core potentials, after Huo and Kim (Chem. Phys. Lett. 319, 576). Ionisation from those cores is left out.", "on_G₀W₀'s_levels": "The same sum, on ωB97X-D3(BJ)'s orbitals in that basis, with their binding energies from PySCF's G₀W₀ (density-fitted, by analytic continuation), and with no level moved. Each estimates a band of the photoelectron spectrum, without spin–orbit coupling, though beyond about 20 eV a real band often breaks up into satellites. Levels that DFT puts deeper than 40 eV only keep DFT's energies, and are marked so. A level's make-up is Löwdin's, in the free atoms' orbitals. Each spin has levels of its own, which only roughly stand for the ion's multiplets.", "dipole_and_polarisability": "ωB97M-V without its VV10 term, in PySCF, with all electrons in x2c-TZVPPall and diffuse functions. The polarisability is the electronic part alone, from the dipole in small static fields."}, "checks_against_measurements": ["On 1 measured peak cross section of a transition metal's compound, BEB on Hartree–Fock's levels is off by 0.30 Å² (2.0%), but that is too few to judge. BEB on G₀W₀'s levels is off by 9.7%.", "The rates, and the cross sections away from the peak, aren't checked.", "On 23 measured first photoelectron bands of transition metals' compounds (mostly closed shells), G₀W₀ is off by a mean of 0.25 eV (2.6%) and at most 0.7 eV, which passes the limit of 5% that was set beforehand. Their deeper levels aren't checked.", "On 16 measured polarisabilities (of hydrides, halides, three metallocenes and OsO4), ωB97M-V is off by a mean of 0.31 Å³ (3.6%), which passes the limit of 6% that was set beforehand, as do its trends. It had no case like this one, so this counts as unchecked."], "doubts": ["Some of these results are doubtful; see the notes after them."], "vertical_ionisation_energy_eV": {"ωB97M-V": 11.07, "PBE0-D3(BJ)": 10.87, "r²SCAN-D4": 10.4, "B2GP-PLYP-D3(BJ)": 10.59, "CCSD(T)": 10.84}, "Hartree–Fock_orbitals_[binding_eV,kinetic_eV,electrons]": [[14.4, 80.3, 1, "moved to the ionisation energy"], [16.5, 68.8, 2], [17.3, 91.5, 1], [17.5, 77.3, 2], [18.2, 86.3, 7], [18.3, 76.5, 2], [18.9, 81.8, 4], [20.0, 74.0, 2], [20.7, 68.2, 3], [21.1, 70.4, 4], [21.3, 76.8, 2], [22.4, 64.6, 1], [37.3, 82.2, 1], [38.5, 84.7, 1], [43.5, 107.1, 6], [44.1, 102.5, 2], [63.8, 54.2, 2], [66.5, 53.5, 4], [108.3, 40.0, 2], [564.1, 794.7, 2], [716.5, 1013.4, 8]], "BEB_cross_section_Å²": {"12 eV": 0.0256, "15 eV": 0.112, "20 eV": 0.57, "30 eV": 3.02, "50 eV": 5.95, "70 eV": 7.3, "100 eV": 8.05, "200 eV": 7.64, "500 eV": 5.17, "1000 eV": 3.33}, "its_peak": {"eV": 123, "Å²": 8.16}, "BEB_rate_coefficient_for_Maxwellian_electrons_m³_per_s": {"kT = 2 eV": {"value": 2.1e-17, "with_the_methods'_highest_and_lowest_ionisation_energies": [2.1e-17, 2.9e-17]}, "kT = 3 eV": {"value": 2.7e-16, "with_the_methods'_highest_and_lowest_ionisation_energies": [2.7e-16, 3.2e-16]}, "kT = 5 eV": {"value": 3.2e-15, "with_the_methods'_highest_and_lowest_ionisation_energies": [3.2e-15, 3.4e-15]}, "kT = 10 eV": {"value": 2.9e-14, "with_the_methods'_highest_and_lowest_ionisation_energies": [2.9e-14, 2.9e-14]}}, "on_G₀W₀'s_levels": {"G₀W₀_levels_[binding_eV,kinetic_eV,electrons,make-up]": [[10.9, 79.6, 1, "59% Re 5d, 38% F 2p"], [14.6, 94.1, 1, "100% F 2p"], [15.0, 80.8, 4, "60% F 2p, 38% O 2p"], [15.1, 94.4, 1, "99% F 2p"], [15.5, 86.0, 4, "94% F 2p"], [15.9, 88.2, 2, "98% F 2p"], [16.0, 80.3, 4, "74% F 2p, 22% O 2p"], [16.3, 81.2, 2, "87% F 2p"], [17.4, 74.6, 2, "63% F 2p, 22% O 2p"], [18.1, 65.2, 3, "53% F 2p, 30% Re 5d"], [18.4, 63.9, 3, "48% F 2p, 36% Re 5d"], [18.4, 74.1, 3, "59% F 2p, 22% Re 5d"], [18.7, 77.8, 1, "70% F 2p, 23% Re 5d"], [31.6, 84.6, 2, "80% O 2s"], [37.2, 107.6, 7, "92% F 2s"], [37.8, 103.0, 1, "85% F 2s"], [58.0, 53.7, 4, "97% Re 5p", "DFT's"], [58.9, 53.2, 2, "95% Re 5p", "DFT's"], [96.5, 40.5, 2, "97% Re 5s", "DFT's"], [526.7, 793.9, 2, "100% O 1s", "DFT's"], [674.7, 1012.9, 8, "100% F 1s", "DFT's"]], "BEB_cross_section_Å²": {"12 eV": 0.033, "15 eV": 0.129, "20 eV": 1.49, "30 eV": 4.63, "50 eV": 8.0, "70 eV": 9.45, "100 eV": 10.1, "200 eV": 9.34, "500 eV": 6.19, "1000 eV": 3.94}, "its_peak": {"eV": 112, "Å²": 10.2}, "BEB_rate_coefficient_for_Maxwellian_electrons_m³_per_s": {"kT = 2 eV": 3.9e-17, "kT = 3 eV": 5.4e-16, "kT = 5 eV": 5.7e-15, "kT = 10 eV": 4.4e-14}, "agreement": "Its first level, at 10.86 eV, is 2% below ωB97M-V's vertical ionisation energy without its spin–orbit shift. Its peak is 25% above that on Hartree–Fock's levels, and its rate at kT = 3 eV is 97% above theirs."}, "in_ωB97M-V": {"dipole_moment_D": 0.87, "mean_polarisability_Å³": 6.47}, "atoms_in_ωB97X-D3(BJ)_Å": "Re 0.000 0.000 0.000; O -0.991 -1.281 0.264; F -0.727 1.470 0.864; F 1.416 -0.579 -1.046; F -0.567 0.847 -1.549; F 1.254 0.036 1.364", "notes_on_the_results": {"doubts": ["CCSD(T) is unsure, since its triples move it by 0.67 eV for the vertical ionisation energy."]}, "run_times": ["ωB97X-D3(BJ) relaxations of a neutral species, with its vibrations, and its single points in four functionals and with spin–orbit coupling, and its ions at that structure, its Hartree–Fock orbitals and its dipole in small fields, in PySCF (6 atoms): 977 s on 8 vCPUs (AMD EPYC).", "ωB97X-D3(BJ) single points of a neutral and its cation, with the neutral's Hartree–Fock orbitals and G0W0 levels, in PySCF (6 atoms): 84 s on 4 vCPUs (AMD EPYC)."]}